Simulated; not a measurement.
{"formula": "Ge", "space_group": "Fd-3m", "property": "the elastic constants, and the bulk, shear and Young's moduli, in a hybrid", "method": {"name": "small strains in a hybrid, starting from the crystal as relaxed in HSEsol", "program": "dft", "run_in": "HSEsol", "as_run": ["The DFT code strained the relaxed crystal in HSEsol. Its stresses are corrected for a coarse k-mesh by runs of r²SCAN."], "in_general": "The crystal is strained slightly along each independent direction, in the hybrid that relaxed it and its own magnetic order. Each cell's atoms are relaxed on a coarse k-mesh, and r²SCAN's change of stress on a fine one corrects for that, except in a magnetic or correlated insulator, or where a strain nearly closes r²SCAN's gap. The moduli are Hill's means at 0 K. The DFT code relaxes the crystal and each strained cell's atoms, and gives the stresses. Our own scripts combine them and fit the constants."}, "notes": ["The DFT code strained the relaxed crystal in HSEsol. Its stresses are corrected for a coarse k-mesh by runs of r²SCAN."], "structure": {"origin_choice": 2, "cell": {"a": 5.633}, "sites": [["Ge", "8a", 0.125, 0.125, 0.125]], "relaxed_in": "HSEsol", "starting_structure": "a measured one from the Crystallography Open Database"}, "values": {"bulk_modulus_in_GPa": 78, "shear_modulus_in_GPa": 58, "Young's_modulus_in_GPa": 139}, "notes_on_the_results": {"notes": ["Elastic constants in GPa (atoms relaxed under strains of about 1%): C₁₁ = 135, C₁₂ = 49.7, C₄₄ = 71.1.", "A polycrystal, by Hill's mean: bulk modulus 78.1 GPa, shear modulus 57.9 GPa, Young's modulus 139 GPa, Poisson's ratio 0.20.", "Held at the hybrid's lattice and not its own, and with its atoms relaxed, r²SCAN gives a bulk modulus of 79.2 GPa and a shear modulus of 57.0 GPa."]}, "run_times": {"this_calculation": ["r²SCAN relaxation in a fixed cell for the elastic constants, 3 runs (2 atoms, 11×11×11 k-mesh): from 4 s (1 step) to 15 s (2 steps) on 4 vCPUs, summing to 28 s.", "HSEsol relaxation in a fixed cell for the elastic constants, 2 runs (2 atoms, 6×6×6 k-mesh, 2 steps): 23 to 24 s each on 16 vCPUs (AMD EPYC).", "r²SCAN single point for the elastic constants, 4 runs (2 atoms): from 2 s (6×6×6 k-mesh) to 4 s (11×11×11 k-mesh) on 4 vCPUs (AMD EPYC), summing to 11 s.", "Together these used 15 vCPU-minutes."]}}